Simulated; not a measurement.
{"formula": "Er2FeGa8", "space_group": "P4/mmm", "property": "magnetic ground state among collinear orders", "method": {"name": "r²SCAN", "program": "our DFT code", "known_error": "On metals of V to Ni other than oxides and halides in our tests, it told rightly whether a magnet has a net moment or is an antiferromagnet in 82 of 96, made strong magnets' net moments 14% too large on average, and gave moments to 13 of 22 that have no magnetic order. Its competing phases and elements may have used one too. Put on one zero, their energies agreed within 0.13 meV per atom in nine of ten, but about one magnetic run in fifty ended in another state."}, "notes": ["The moments are spins alone, and a site's is that within a sphere whose radius is about 0.4 of its atom's shortest bond.", "Er is calculated as trivalent, with its 4f electrons held in the core, so their moment and levels are left out. Its PAW file is pslibrary's, regenerated with an added f projector that was set by agreement with VASP.", "r²SCAN puts the magnetic metals Cr, Fe and Co too low in energy beside many of their compounds, so one that has been made can seem unstable, most of all where that element is among its competing phases.", "r²SCAN can give a metal moments that are too large, or that the real one lacks, and can choose the wrong order."], "structure": {"cell": {"a": 4.19, "c": 11.026}, "sites": [["Er", "2g", 0, 0, 0.3081], ["Fe", "1a", 0, 0, 0], ["Ga", "2e", 0, 0.5, 0.5], ["Ga", "2h", 0.5, 0.5, 0.3065], ["Ga", "4i", 0, 0.5, 0.1183]], "relaxed_in": "r²SCAN", "starting_structure": "a calculated one from the Materials Project"}, "values": {"magnetic_order_without_4f_moments": "antiferromagnetic", "kind_of_order_is_decided_in_this_method": true, "net_moment_without_4f_moments_μB_per_formula_unit": 0.0, "site_moments_without_4f_moments_μB": {"Fe": [2.0, -2.0]}}, "ground_state": {"method": "r²SCAN", "program": "our DFT code", "energy_above_hull_meV_per_atom": 10}, "notes_on_the_results": {"notes": ["Spins are opposed in all of the Fe–Fe pairs at 4.19 Å and in none at 5.93 Å. The spins form alternating (111) layers, 2.9 Å apart.", "This is the lowest state found from five collinear starts. With the two compared states relaxed and with the full k-points, this state lies 169 meV per Fe below parallel spins."]}}